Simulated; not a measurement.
{"formula": "Mn2IBr2F", "space_group": "P3m1", "property": "orbital make-up of the electronic states", "method": {"name": "r²SCAN+U+rVV10 (U = 1.7 eV on Mn), with Löwdin's projections of the states", "program": "our DFT code", "known_error": "In our tests on eleven compounds of Cr to Ni, VASP's U, which acts on other orbitals than our DFT code's, gave the d states 1 to 9 points more of the valence edge, in one made the lowest empty state another band's, and moved the d states' centre up by up to 0.4 eV and the anion's p down by up to 0.6 in the five where those were compared, while another choice of orbitals often changes a share by 10 to 60% of itself."}, "notes": ["Our DFT code projects the states on free atoms' orbitals, made orthogonal by Löwdin's method, and our own script averages over energy, so counts and shares are approximate.", "A shell's centre is the mean energy of the middle 80% of its filled states, over all its element's atoms, and its marks are the means around their 10% and 90% points. Its count includes its share of the bonds, so a formally empty shell has one too.", "What a shell has below the lowest energy that is counted, as in the 2s bands of N, O and F, is left out, so its count can be short.", "Energies are from the valence-band top, and states are counted down to −12 eV. A shell may have gaps between its marks, so its centre is a mean and needn't be a level. Weight in a distant band can pull a mark far out, and the centre too.", "The U lowers the filled states of the shell that it acts on and raises the empty ones, so these figures depend on its size.", "The shares of the highest filled and the lowest empty state are means over any states that are degenerate with them. Those within 0.3 eV can differ, since a flatter band nearby can outweigh that state.", "The rest of the states lies in shells that aren't named, such as most elements' outer s, or in no orbital, as between the atoms. Most metals' empty p shells aren't projected on, so their neighbours' counts and shares take in part of that weight.", "These states are calculated without spin–orbit coupling, which would split Br 4p and I 5p.", "The remaining notes are on the crystal's structure and ground state.", "In our tests on five chlorides and bromides, the gap in r²SCAN with a U was up to 1.5 eV too narrow. We have tested no fluoride, whose gap may be several eV too narrow.", "With spin–orbit coupling a gap in r²SCAN+U+rVV10 is usually too narrow, so it needn't be nearer the real one than the gap without.", "r²SCAN+U+rVV10 can choose the wrong magnetic order, or give one to a crystal that really has none."], "caution": "The crystal's structure or ground state is in some doubt; see the notes after the results.", "structure": {"cell": {"a": 3.832, "c": 11.222}, "sites": [["Mn", "1a", 0, 0, 0], ["Mn", "1b", "1/3", "2/3", 0.4076], ["I", "1c", "2/3", "1/3", 0.5644], ["Br", "1a", 0, 0, 0.2691], ["Br", "1b", "1/3", "2/3", 0.8607], ["F", "1c", "2/3", "1/3", 0.058]], "relaxed_in": "r²SCAN+U+rVV10 (U = 1.7 eV on Mn)", "starting_structure": "a calculated one, made by putting other elements into a structure from the Materials Project or the Crystallography Open Database and relaxing it with the learned potential PET-OMat"}, "values": {"filled_shells": {"Mn 3d": {"electrons_per_atom": 5.2, "centre_eV": -3.85, "lower_mark_eV": -5.2, "upper_mark_eV": -1.9}, "I 5p": {"electrons_per_atom": 5.4, "centre_eV": -2.51, "lower_mark_eV": -4.7, "upper_mark_eV": -0.8}, "Br 4p": {"electrons_per_atom": 5.6, "centre_eV": -2.96, "lower_mark_eV": -5.1, "upper_mark_eV": -1.1}, "F 2p": {"electrons_per_atom": 5.8, "centre_eV": -4.2, "lower_mark_eV": -5.4, "upper_mark_eV": -2.3}}, "shares_within_0.3_eV_of_the_valence_band_top_percent": {"I 5p": 85, "Mn 3d": 9, "Br 4p": 4, "the rest": 1}, "shares_within_0.3_eV_of_the_conduction_band_bottom_percent": {"Mn 3d": 84, "I 5p": 1, "Br 4p": 1, "the rest": 14}, "shares_of_the_highest_filled_state_percent": {"I 5p": 87, "Mn 3d": 8, "Br 4p": 3, "the rest": 1}, "shares_of_the_lowest_empty_state_percent": {"Mn 3d": 82, "I 5p": 1, "Br 4p": 1, "the rest": 16}}, "ground_state": {"method": "r²SCAN+U+rVV10", "program": "our DFT code", "energy_above_hull_meV_per_atom": 113, "magnetic_order": "ferrimagnetic", "kind_of_order_is_decided_in_this_method": false}, "notes_on_the_results": {"notes": ["The remaining notes are on the crystal's structure and ground state.", "The crystal's relaxation began in space group Cm with 6 atoms in the primitive cell, and ended within 0.03 Å of the higher symmetry of space group P3m1.", "The magnetic order is undecided, since the lowest states are too close to rank with confidence.", "In rougher runs, whose k-points may differ, another magnetic order lies only 0.7 meV per Mn above the one that is given, and has a gap in r²SCAN+U+rVV10 that is about 0.6 eV wider."]}, "run_times": {"this_property": ["Our DFT code, r²SCAN+U+rVV10 single point with density of states (6 atoms, 192 k-points, 1,445-point k-mesh for the density of states, spin-polarised): 98 s on 16 vCPUs (Intel Xeon)."]}}